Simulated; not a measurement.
{"material": "Pm-3m FeRh(110) on Fm-3m Fe₃Al(110)", "family": "joints between two conductors", "design": {"substrate": "Fe3Al", "film": "FeRh", "fit": 1}, "method": "One abrupt interface between two stoichiometric slabs in vacuum, at 0 K, with the film strained to the substrate. Indices are on the axes of each space group's standard setting. Each crystal was relaxed beforehand in r²SCAN+rVV10 in VASP. The learned potential PET-MAD ranked its faces and endings, and with D3 chose the arrangement, and but for magnetic metals and some other magnets set the film's thinning and inner displacements and each slab's far face, which DFT holds as they are. r²SCAN+rVV10 in our DFT code (PAW, 480 eV, dipole correction) relaxed up to 6 Å on each side of the interface, and the same atoms of each slab alone, for up to three pairs of endings. The values are those of the pair with the highest work of separation less the cost of its two cuts, which is the potential's less what the bare slabs gain in DFT.", "check_against_measurements": {"summary": "The works were compared with published values for 30 pairs. The 6 pairs of solid elements, whose values rest on estimated surface energies, were 0.27 J/m² off (root mean square), but the 24 of a metal on a carbide, nitride or boride, mostly measured as liquid drops and then raised by 28% (the median by which the solid metals' calculated surface energies exceed their liquids' measured surface tensions), were 1.3 J/m² too high on average, and their differences hardly beat predicting none (1.15 against 1.26 J/m²). The work functions of 41 faces, nearly all of elements, were 0.31 eV off, and 0.11 eV too low on average. Works between other compounds, and the distance, are unchecked. About a fifth of the library was added after this comparison: most of its magnets, ordered alloys and semimetals, every crystal of over 24 atoms, and those with Pr, Nd or a noble gas.", "properties": {"work of separation": {"bar": "missed, with an error in a change of 1.18 J/m², against a bar of 0.45 and 1.44 for predicting no change", "least_change_taken_as_resolved": "1.45 J/m²"}, "contact potential": {"bar": "missed, with an error in a change of 0.41 eV, against a bar of 0.30 and 0.82 for predicting no change", "least_change_taken_as_resolved": "0.45 eV"}}}, "warnings": ["r²SCAN often makes a magnetic metal's moments too large, as it may Fe₃Al's.", "r²SCAN often makes a magnetic metal's moments too large, as it may FeRh's.", "Only one relative direction of the two magnets' spins was tried, with their net moments parallel.", "Nothing tests how far the two crystals would react in time, or whether this interface could be grown. Other faces, endings or oxygen contents can give very different values."], "substrate": {"formula": "Fe3Al", "space_group": "Fm-3m", "lattice_lengths_A": [5.755, 5.755, 5.755], "face": "(110)", "cells_in_the_ending": 1, "outer_planes_before_relaxing": "Fe₃Al, Fe₃Al at 2.0 Å", "on_the_relaxed_bare_face": "each element's outermost atom lies at a depth of 0.0 Å for Fe and 0.0 Å for Al", "bare_work_function_eV": 4.83}, "film": {"formula": "FeRh", "space_group": "Pm-3m", "lattice_lengths_A": [2.984, 2.984, 2.984], "face": "(110)", "cells_in_the_ending": 1, "outer_planes_before_relaxing": "FeRh, FeRh at 2.1 Å", "on_the_relaxed_bare_face": "each element's outermost atom lies at a depth of 0.0 Å for Fe and 0.2 Å for Rh", "note": "The lattice lengths are the unstrained crystal's, and the bare levels the strained film's.", "bare_work_function_eV": 5.02}, "fit": "2 cells of FeRh(110) on 1 of Fe₃Al(110), with [1-10] along [1-10], in 23.4 Å² and 48 atoms; the film is strained by −3.6% and −3.6% in the plane and +4.0% along its normal", "values": {"work_of_separation_J_per_m2": 5.26, "shortest_distance_across_A": 2.42, "contact_potential_eV": 0.19}, "standard_errors": {}, "definitions": {"work_of_separation_J_per_m2": "The energy to part the interface into two relaxed slabs, with the film still strained.", "shortest_distance_across_A": "The shortest distance between an atom of the substrate and one of the film.", "contact_potential_eV": "The film's work function less the substrate's, on the bare faces that join."}, "search": ["the learned potential PET-MAD, with D3's dispersion, relaxed 32 placings, and has a work of separation of 6.19 J/m² for this one", "Fe₃Al ends, before relaxing and in one cell of its face, in Fe₃Al, Fe₃Al at 2.0 Å", "FeRh ends, before relaxing and in one cell of its face, in FeRh, FeRh at 2.1 Å", "the potential has no spin, and was given Cr in place of Fe and V in place of Fe", "in the search, magnetic Fe₃Al kept its bulk's structure throughout", "in the search, magnetic FeRh kept its bulk's structure throughout"], "other_endings": [], "bonding": "shortest distance across 2.42 Å (Fe–Fe, the film's atom first); contacts within 1.17 times their covalent radii and 0.7 Å of both atoms' shortest: Fe–Fe 25.6 per nm² at 2.42–2.93 Å, Rh–Al 8.5 per nm² at 2.55 Å, Rh–Fe 25.6 per nm² at 2.63–2.90 Å, Fe–Al 8.5 per nm² at 2.84 Å", "magnetism": ["bulk Fe₃Al is ferromagnetic, with 2.6 µB on Fe and 7.3 µB for each formula unit, which came lowest from 10 collinear starts in VASP's r²SCAN before it was relaxed, by 131 meV for each magnetic atom; longer and non-collinear orders weren't tried, and the real crystal's may differ", "in our DFT code's spheres, which differ from VASP's, its magnetic atoms nearest the interface have 2.6 to 2.8 µB on Fe, against 2.7 to 2.9 µB on Fe at the bare face; inside the slab they have 2.6 µB on Fe", "bulk FeRh is ferromagnetic, with 3.4 µB on Fe and 1.1 µB on Rh and 4.4 µB for each formula unit, which came lowest from 4 collinear starts in VASP's r²SCAN before it was relaxed, by 55 meV for each magnetic atom; longer and non-collinear orders weren't tried, and the real crystal's may differ", "in our DFT code's spheres, which differ from VASP's, its magnetic atoms nearest the interface have 3.2 µB on Fe, against 3.4 µB on Fe at the bare face; inside the slab they have 3.4 µB on Fe", "with spins started as in the bulk, the joined cell has 96.0 µB, and its parts 97.3"], "moments_of_the_structures_atoms_bohr_magnetons": [2.86, 2.86, 2.86, -0.13, 2.62, 2.56, 2.56, -0.11, 2.62, 2.62, 2.62, -0.11, 2.61, 2.61, 2.61, -0.11, 2.62, 2.55, 2.55, -0.11, 2.8, 2.55, 2.55, -0.11, 3.4, 0.98, 3.38, 1.08, 3.37, 1.08, 3.37, 1.09, 3.37, 1.05, 3.2, 0.87, 3.41, 0.98, 3.38, 1.08, 3.37, 1.08, 3.37, 1.09, 3.36, 1.05, 3.15, 0.87], "structure": {"cell_A": [[4.069, 0.0, 0.0], [0.0, 5.755, 0.0], [0.0, 0.0, 38.4]], "symbols": "Fe Fe Fe Al Fe Fe Fe Al Fe Fe Fe Al Fe Fe Fe Al Fe Fe Fe Al Fe Fe Fe Al Fe Rh Fe Rh Fe Rh Fe Rh Fe Rh Fe Rh Fe Rh Fe Rh Fe Rh Fe Rh Fe Rh Fe Rh", "substrate_atoms": 24, "positions_from_the_learned_potential_A": [[2.03, 2.88, 7.61], [0.0, 4.32, 7.61], [0.0, 1.44, 7.61], [2.03, 0.0, 7.61], [0.0, 0.0, 9.65], [2.03, 1.44, 9.65], [2.03, 4.32, 9.65], [0.0, 2.88, 9.65], [2.03, 2.88, 11.68], [0.0, 4.32, 11.68], [0.0, 1.44, 11.68], [2.03, 0.0, 11.68], [0.0, 0.0, 13.72], [2.03, 1.44, 13.72], [2.03, 4.32, 13.72], [0.0, 2.88, 13.72], [2.03, 2.88, 15.75], [0.0, 4.32, 15.75], [0.0, 1.44, 15.75], [2.03, 0.0, 15.75], [0.0, 0.0, 17.79], [2.03, 1.44, 17.79], [2.03, 4.32, 17.79], [0.0, 2.88, 17.79], [4.07, 0.0, 30.79], [2.03, 1.44, 30.79], [2.03, 0.0, 28.59], [4.07, 1.44, 28.59], [4.07, 0.0, 26.4], [2.03, 1.44, 26.4], [2.03, 0.0, 24.21], [4.07, 1.44, 24.21], [4.07, 0.0, 22.01], [2.03, 1.44, 22.01], [2.03, 0.0, 19.82], [4.07, 1.44, 19.82], [4.07, 2.88, 30.79], [2.03, 4.32, 30.79], [2.03, 2.88, 28.59], [4.07, 4.32, 28.59], [4.07, 2.88, 26.4], [2.03, 4.32, 26.4], [2.03, 2.88, 24.21], [4.07, 4.32, 24.21], [4.07, 2.88, 22.01], [2.03, 4.32, 22.01], [2.03, 2.88, 19.82], [4.07, 4.32, 19.82]], "relaxed_positions_A": [[2.03, 2.88, 7.61], [0.0, 4.32, 7.61], [0.0, 1.44, 7.61], [2.03, 0.0, 7.61], [0.0, 0.0, 9.65], [2.03, 1.44, 9.65], [2.03, 4.32, 9.65], [0.0, 2.88, 9.65], [2.03, 2.88, 11.68], [0.0, 4.32, 11.68], [0.0, 1.44, 11.68], [2.03, 0.0, 11.68], [-0.0, -0.0, 13.72], [2.03, 1.44, 13.73], [2.03, 4.31, 13.73], [-0.0, 2.88, 13.72], [2.03, 2.88, 15.78], [-0.0, 4.31, 15.75], [-0.0, 1.44, 15.75], [2.03, -0.0, 15.77], [-0.0, -0.0, 17.71], [2.03, 1.41, 17.84], [2.03, 4.35, 17.84], [-0.0, 2.88, 17.81], [4.07, 0.0, 30.73], [2.03, 1.44, 30.73], [2.03, 0.0, 28.54], [4.07, 1.44, 28.54], [4.07, 0.0, 26.34], [2.03, 1.44, 26.34], [2.03, 0.0, 24.18], [4.07, 1.44, 24.19], [4.07, 0.0, 22.02], [2.03, 1.44, 22.02], [2.03, 0.0, 19.81], [4.07, 1.43, 19.91], [4.07, 2.88, 30.73], [2.03, 4.32, 30.73], [2.03, 2.88, 28.54], [4.07, 4.32, 28.54], [4.07, 2.88, 26.34], [2.03, 4.32, 26.34], [2.03, 2.88, 24.18], [4.07, 4.32, 24.19], [4.07, 2.88, 22.02], [2.03, 4.31, 22.02], [2.03, 2.88, 19.79], [4.07, 4.33, 19.91]], "largest_force_eV_per_A": 0.068}, "notes_on_the_results": {"warnings": ["Real FeRh is ferromagnetic only above about 370 K, and an antiferromagnet below that (Barton et al., Sci. Rep. 7, 44397)."]}, "run_times": ["structure search with the learned potential PET-MAD and D3 (48 atoms): 69 s on 16 vCPUs (AMD EPYC).", "r²SCAN+rVV10 relaxation of a slab in our DFT code, 3 runs (24 to 48 atoms): 77 to 288 s each on 16 vCPUs (AMD EPYC).", "r²SCAN+rVV10 single point of a slab in our DFT code, 3 runs (24 to 48 atoms): 37 to 243 s each on 16 vCPUs (AMD EPYC, Intel Xeon)."]}